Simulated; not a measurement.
{"formula": "RbKTe2", "space_group": "P-62m", "property": "band gap", "method": {"name": "HSE06, without phonons or spin–orbit coupling, but for the values that name the coupling", "program": "dft", "known_error": "In our tests on 150 semiconductors to which it gave 1 to 4 eV, HSE06 missed the measured gap by 0.3 eV on average, and was up to about 1 eV too narrow in ionic ones."}, "notes": ["The change that spin–orbit coupling makes to the gap is from HSE06 made self-consistent with it.", "In our tests on 16 gaps under 4 eV, HSE06 with the coupling was 0.2 eV narrower than measured on average, and it can be 1 eV narrower in an ionic crystal."], "values": {"band_gap_eV": 1.17, "gap_type": "indirect", "valence_top_at": "Γ", "conduction_bottom_at": "A", "least_direct_gap_eV": 1.71, "least_direct_gap_at": "H", "band_gap_with_spin_orbit_eV": 0.92, "least_direct_gap_with_spin_orbit_eV": 1.53}, "structure": {"cell": {"a": 9.664, "c": 6.582}, "sites": [["Rb", "3f", 0.3484, 0, 0], ["K", "3g", 0.6805, 0, 0.5], ["Te", "2e", 0, 0, 0.2136], ["Te", "4h", "1/3", "2/3", 0.2877]], "relaxed_in": "r²SCAN+rVV10", "starting_structure": "a calculated one, made by putting other elements into a structure from the Materials Project or the Crystallography Open Database and relaxing it with the learned potential PET-OMat"}, "ground_state": {"method": "r²SCAN+rVV10", "program": "dft", "energy_above_hull_meV_per_atom": 28, "band_gap_eV": 0.67, "band_gap_with_spin_orbit_eV": 0.44, "magnetic_order": "none"}, "run_times": {"this_property": ["HSE06 single point with band energies (12 atoms, 36 k-points, bands at 2 k-points): 27 s on 32 vCPUs (AMD EPYC).", "HSE06 single point with band energies (12 atoms, 12 k-points, bands at 2 k-points): 63 s on 16 vCPUs (Intel Xeon).", "HSE06+SOC single point with band energies (12 atoms, 12 k-points, bands at 2 k-points): 2.3 min on 32 vCPUs (Intel Xeon).", "Together these used 1.7 vCPU-hours."]}}